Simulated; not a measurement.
{"film": "amorphous GeSe₂", "guest": "Ta", "method": "Plane-wave PAW DFT in our DFT code, at Γ, in fixed periodic cells with one added atom of the guest. Many starts were proposed by a learned potential, and r²SCAN found every structure here, with a cutoff of 330 eV, coarse grids and a held total spin. Energies are single points at those structures, with a free spin and the program's search for lower electronic states, in r²SCAN, r²SCAN+rVV10 and PBEsol at 570 eV, and in HSE06 and DD-PBE0 at 510 eV. (The cutoffs are smooth, and the program's warnings quote their upper ends, 10% higher.) Another method may prefer another site, spin or path than r²SCAN's. DD-PBE0 is PBE0 with 1/ε∞ of exact exchange, here 0.18. A full shell with a wide gap was tested for a magnetic state only in r²SCAN. There is no spin–orbit coupling, and no thermal or zero-point term. A cell's highest filled and lowest empty Kohn–Sham levels are given where they lie at the guest, shifted for its images, which can put them outside the gap.", "cells": "The film is modelled by 6 periodic cells, with no surface, which were chosen from 10 for a low energy and a wide gap. First a learned NEP potential quenched them from the melt at a median rate of about 0.5 K/ps under 0.3 GPa, and the learned PET-MAD-S 1.6 annealed those. r²SCAN, in an earlier build of our DFT code, then aged each by keeping whichever of over 100 local disturbances lowered it, and r²SCAN+rVV10 relaxed it to zero stress. This record uses 3 of them. ", "check_against_measurements": "We found no measured energy of solution or charge level to check these against. In As₂Se₃, cells with Cu, Ag or Au are stablest at −1 at mid-gap, while tracers of all three drift as about +1 in the real glass. In HSE06, +1 lies under 0.1 eV higher (4% of the gap or less). The guest's Bader charge is nearly the same at both, so the glass holds the two further electrons. Ten ions' bonds in silica, two silicate glasses and As₂Se₃ were a mean of 3.7% from those in X-ray absorption, and mostly too long, which missed our mark of 3%. The measured ions have compensating charges nearby, which these lack, and six are in a glass of another composition.", "known_errors": "Cells scatter by a median 0.14 eV, and in 10 trials another seed's first search moved the stablest energy by a mean of 0.15 eV (each about 6% of a typical one), and at worst by 0.65 eV. In cells four times as large, 9 energies at charge +1 moved by a mean of 0.02 eV (about 1%), 16 at +2 by 0.10 eV (2%), and 10 at higher charges by 0.25 eV (5%), and at worst by 0.53 eV. About a tenth of charged sites have a potential that is centred away from the guest, and can be further off. VASP's r²SCAN, at the same structures, differed from 21 energies of solution by a mean of 0.04 eV (1.5%). A search twice as hard found a site over 0.1 eV lower for 16 of 81 charges, and ended that much higher for 3. Real films have rarer and deeper sites, and other defects, than a few small cells do, and their density may differ.", "film_alone": {"atoms_in_a_cell": {"Ge": 34, "Se": 68}, "density_g_per_cm3": 4.15, "r²SCAN_permittivity_at_Γ_as_a_median_of_three_cells": {"static": 7.86, "optical": 5.7}, "flaws_summed_over_these_cells": {"Ge with 2 bonds": 5, "Ge with 3 bonds": 3, "Se with 3 bonds": 4, "Se with 1 bonds": 1}}, "definitions": "An energy of solution is that of moving one atom from its own crystal (bcc Ta, relaxed in each semilocal method on a dense mesh), or from the vacuum, to the lowest site found in a cell. Any electrons go to or from the middle of that method's gap. A real contact sets another Fermi level, and each eV higher adds the charge × 1 eV, so a negative energy needn't mean that the metal dissolves. A charge is the whole cell's, and needn't be the guest's oxidation state. Its images are corrected by Kumagai and Oba's scheme. Charges from 0 to +5 were tried. A learned potential relaxed over 100 starts in a cell, in its voids and its bonds, and at each charge r²SCAN relaxed the lowest few and some others. The guest replaces no atom, so a slow reaction with the film could end lower. A charge has values only if r²SCAN leaves no loose electron, hole or spin in the film in at least half of the cells, though the film's own bonds may take up or give a pair of electrons. A level under 0 or over the gap lies in a band. Two of the film's atoms count as bonded up to 0.33 Å over their covalent radii's sum, unless both are Si, Ge, B or P and they share two or more N, O or C neighbours. A bond is listed as broken or made only if their distance also changes by over 0.5 Å, and a metal's contacts with metals, Si or Ge aren't listed.", "stablest_charge_at_mid-gap": {"r²SCAN": "+1", "r²SCAN+rVV10": "+1", "PBEsol": "+1", "HSE06": "+1", "DD-PBE0": "+1"}, "its_mean_energy_of_solution_eV": {"from_its_crystal": {"r²SCAN": -1.17, "r²SCAN+rVV10": -1.18, "PBEsol": -1.16}, "from_the_free_atom": {"r²SCAN": -9.08, "r²SCAN+rVV10": -9.49, "PBEsol": -10.09, "HSE06": -8.64, "DD-PBE0": -8.81}}, "references'_moments_μB": {"the_free_atom": 3.0}, "methods_agree_on": {"the_stablest_charge": true, "the_sign_from_its_crystal": true, "the_sign_from_the_free_atom": true}, "by_charge": {"+1": {"mean_from_its_crystal_eV": {"r²SCAN": -1.17, "r²SCAN+rVV10": -1.18, "PBEsol": -1.16}, "mean_from_the_free_atom_eV": {"r²SCAN": -9.08, "r²SCAN+rVV10": -9.49, "PBEsol": -10.09, "HSE06": -8.64, "DD-PBE0": -8.81}, "r²SCAN_lowest_sites": {"cell 1": {"from_its_crystal_eV": -1.06, "charge_correction_in_that_eV": 0.16, "film's_bonds_changed": {"broken": {"Ge–Se": 4, "Se–Se": 1}, "made": {"Ge–Ge": 1, "Ge–Se": 1, "Se–Se": 1}}, "neighbours_Å": "Se 2.51, Se 2.52, Se 2.55, Se 2.57, Se 2.79, Se 2.85, Se 2.96", "guest's_Bader_charge_e": 1.89, "cell's_moment_μB": 0, "lowest_empty_level": {"share_on_the_guest": 0.36}, "atoms_within_3.6_Å_of_the_guest_xyz": "Se 0.48 -2.33 -0.79; Se -1.98 0.98 -1.21; Se -0.30 1.67 1.90; Se -1.38 -1.56 1.52; Se 1.44 2.24 -0.81; Se 0.69 -0.90 -2.62; Se 2.74 -0.40 1.05; Ge -1.72 -0.64 -2.90; Ge -1.80 0.22 2.99"}, "cell 2": {"from_its_crystal_eV": -0.89, "charge_correction_in_that_eV": 0.19, "film's_bonds_changed": {"broken": {"Ge–Se": 3}, "made": {"Ge–Se": 1}}, "neighbours_Å": "Se 2.29, Se 2.43, Se 2.51, Se 2.79, Se 2.80", "guest's_Bader_charge_e": 1.78, "cell's_moment_μB": 0, "atoms_within_3.6_Å_of_the_guest_xyz": "Se -1.38 -1.37 1.20; Se 2.22 -0.40 0.90; Se -0.18 2.33 0.91; Se -1.97 0.36 -1.94; Se 0.56 -1.33 -2.40; Ge 2.25 1.92 1.72"}, "cell 3": {"from_its_crystal_eV": -1.55, "charge_correction_in_that_eV": 0.18, "film's_bonds_changed": {"broken": {"Ge–Se": 1, "Se–Se": 1}}, "neighbours_Å": "Se 2.38, Se 2.46, Se 2.53, Se 2.58, Se 2.66", "guest's_Bader_charge_e": 1.88, "cell's_moment_μB": 0, "lowest_empty_level": {"share_on_the_guest": 0.28}, "atoms_within_3.6_Å_of_the_guest_xyz": "Se -0.65 -1.65 1.59; Se 2.36 -0.11 -0.69; Se -0.85 -1.11 -2.11; Se -1.36 1.84 -1.19; Se 0.31 1.80 1.92; Ge -0.21 3.36 0.13; Ge -1.09 0.16 3.32"}}}, "+2": {"mean_from_its_crystal_eV": {"r²SCAN": -0.21, "r²SCAN+rVV10": -0.24, "PBEsol": -0.33}, "mean_from_the_free_atom_eV": {"r²SCAN": -8.13, "r²SCAN+rVV10": -8.54, "PBEsol": -9.26, "HSE06": -7.77, "DD-PBE0": -7.89}, "r²SCAN_lowest_sites": {"cell 1": {"from_its_crystal_eV": -0.15, "charge_correction_in_that_eV": 0.62, "film's_bonds_changed": {"broken": {"Ge–Se": 2}}, "neighbours_Å": "Se 2.44, Se 2.50, Se 2.58, Se 2.66, Se 2.71, Ge 2.85", "guest's_Bader_charge_e": 1.72, "cell's_moment_μB": 1.0, "guest's_Hirshfeld_moment_μB": 0.51, "highest_filled_level": {"share_on_the_guest": 0.34}, "atoms_within_3.6_Å_of_the_guest_xyz": "Se 0.60 1.65 1.69; Se -2.34 0.48 -0.73; Se 0.99 1.36 -1.95; Se 2.34 -1.26 0.05; Se -0.89 -1.02 2.35; Ge -0.65 -2.58 -1.01; Ge 1.14 3.21 -0.17; Ge 3.18 0.38 -1.51"}, "cell 2": {"from_its_crystal_eV": 0.21, "charge_correction_in_that_eV": 0.62, "film's_bonds_changed": {"broken": {"Ge–Se": 3}, "made": {"Ge–Se": 1}}, "neighbours_Å": "Se 2.28, Se 2.43, Se 2.52, Se 2.79, Se 2.80", "guest's_Bader_charge_e": 1.78, "cell's_moment_μB": 1.0, "atoms_within_3.6_Å_of_the_guest_xyz": "Se -1.36 -1.40 1.18; Se 2.21 -0.40 0.92; Se -0.23 2.32 0.96; Se 0.57 -1.31 -2.39; Se -1.98 0.37 -1.95; Ge 2.22 1.89 1.80; Se 1.19 2.43 -2.28"}, "cell 3": {"from_its_crystal_eV": -0.7, "charge_correction_in_that_eV": 0.63, "film's_bonds_changed": {"broken": {"Ge–Se": 1, "Se–Se": 1}, "made": {"Ge–Se": 1}}, "neighbours_Å": "Se 2.48, Se 2.50, Se 2.51, Se 2.71, Se 2.75, Se 2.90", "guest's_Bader_charge_e": 1.79, "cell's_moment_μB": 1.0, "guest's_Hirshfeld_moment_μB": 0.65, "highest_filled_level": {"share_on_the_guest": 0.45}, "atoms_within_3.6_Å_of_the_guest_xyz": "Se -2.12 -0.23 -1.27; Se 1.04 1.95 -1.16; Se -1.30 0.99 1.91; Se 1.14 -1.65 -1.83; Se 1.85 0.25 2.02; Se -0.59 -2.53 1.27; Ge 2.90 1.52 0.22; Ge -1.14 -1.84 -2.69"}}}, "+3": {"mean_from_its_crystal_eV": {"r²SCAN": 0.63, "r²SCAN+rVV10": 0.58, "PBEsol": 0.26}, "mean_from_the_free_atom_eV": {"r²SCAN": -7.29, "r²SCAN+rVV10": -7.72, "PBEsol": -8.67, "HSE06": -6.98, "DD-PBE0": -7.12}, "r²SCAN_lowest_sites": {"cell 1": {"from_its_crystal_eV": 0.65, "charge_correction_in_that_eV": 1.39, "film's_bonds_changed": {"broken": {"Ge–Se": 3}, "made": {"Ge–Se": 1}}, "neighbours_Å": "Se 2.42, Se 2.46, Se 2.62, Se 2.63, Se 2.70, Ge 2.86", "guest's_Bader_charge_e": 1.82, "cell's_moment_μB": 0, "lowest_empty_level": {"share_on_the_guest": 0.3}, "atoms_within_3.6_Å_of_the_guest_xyz": "Se 0.60 1.72 1.59; Se -2.22 0.43 -0.96; Se -0.77 -0.99 2.30; Se 1.10 1.33 -1.99; Se 2.34 -1.33 0.16; Ge -0.61 -2.61 -1.01; Ge 1.21 3.25 -0.27; Ge 3.20 0.36 -1.33"}, "cell 2": {"from_its_crystal_eV": 0.88, "charge_correction_in_that_eV": 0.95, "film's_bonds_changed": {"broken": {"Ge–Se": 5}, "made": {"Ge–Se": 4}}, "neighbours_Å": "Se 2.46, Se 2.46, Se 2.49, Se 2.63, Se 2.66, Ge 2.89, Ge 3.01", "guest's_Bader_charge_e": 1.86, "cell's_moment_μB": 0, "atoms_within_3.6_Å_of_the_guest_xyz": "Se 1.34 -1.45 1.46; Se -2.19 -0.25 1.08; Se -0.45 -1.46 -1.96; Se -0.82 2.22 -1.15; Se 1.68 1.70 1.17; Ge 2.29 0.53 -1.67; Ge -0.95 -2.12 1.91; Ge -0.96 0.57 -3.19"}, "cell 3": {"from_its_crystal_eV": 0.35, "charge_correction_in_that_eV": 1.42, "film's_bonds_changed": {"broken": {"Ge–Se": 1, "Se–Se": 1}, "made": {"Ge–Se": 1}}, "neighbours_Å": "Se 2.43, Se 2.46, Se 2.47, Se 2.75, Se 2.80, Se 2.85", "guest's_Bader_charge_e": 1.92, "cell's_moment_μB": 0, "lowest_empty_level": {"share_on_the_guest": 0.41}, "atoms_within_3.6_Å_of_the_guest_xyz": "Se -1.36 0.92 1.80; Se 1.01 1.91 -1.17; Se -2.05 -0.31 -1.34; Se 1.37 -1.64 -1.73; Se 1.96 0.35 1.97; Se -0.42 -2.49 1.31; Ge -0.88 -1.87 -2.68; Ge 2.98 1.66 0.21"}}}, "+5": {"mean_from_its_crystal_eV": {"r²SCAN": 4.12, "r²SCAN+rVV10": 4.07, "PBEsol": 3.51}, "mean_from_the_free_atom_eV": {"r²SCAN": -3.8, "r²SCAN+rVV10": -4.23, "PBEsol": -5.43, "HSE06": -3.47, "DD-PBE0": -3.69}, "r²SCAN_lowest_sites": {"cell 1": {"from_its_crystal_eV": 4.07, "charge_correction_in_that_eV": 3.74, "film's_bonds_changed": {"broken": {"Ge–Se": 3}, "made": {"Ge–Se": 2}}, "neighbours_Å": "Se 2.43, Se 2.46, Se 2.62, Se 2.63, Se 2.67, Ge 2.92", "guest's_Bader_charge_e": 1.85, "cell's_moment_μB": 0, "lowest_empty_level": {"share_on_the_guest": 0.3}, "atoms_within_3.6_Å_of_the_guest_xyz": "Se 0.51 1.71 1.65; Se -2.23 0.39 -0.97; Se -0.84 -1.08 2.23; Se 1.09 1.41 -1.93; Se 2.30 -1.36 0.08; Ge -0.59 -2.61 -1.17; Ge 3.17 0.36 -1.40; Ge 1.42 3.23 -0.12"}, "cell 2": {"from_its_crystal_eV": 4.09, "charge_correction_in_that_eV": 2.98, "film's_bonds_changed": {"broken": {"Ge–Se": 3}, "made": {"Ge–Se": 3}}, "neighbours_Å": "Se 2.39, Se 2.45, Se 2.64, Se 2.69, Se 2.75, Se 2.93, Ge 3.08", "guest's_Bader_charge_e": 1.88, "cell's_moment_μB": 0, "lowest_empty_level": {"share_on_the_guest": 0.2}, "atoms_within_3.6_Å_of_the_guest_xyz": "Se 0.49 -1.67 1.64; Se -2.28 -0.68 -0.58; Se 1.14 -1.30 -2.00; Se -0.25 2.20 1.52; Se 2.31 1.48 -0.17; Se -0.79 1.85 -2.13; Ge -1.45 -2.67 0.47"}, "cell 3": {"from_its_crystal_eV": 4.19, "charge_correction_in_that_eV": 3.15, "film's_bonds_changed": {"broken": {"Ge–Se": 3}, "made": {"Ge–Se": 2, "Se–Se": 1}}, "neighbours_Å": "Se 2.38, Se 2.46, Se 2.54, Se 2.61, Se 2.77, Se 2.92", "guest's_Bader_charge_e": 1.87, "cell's_moment_μB": 0, "atoms_within_3.6_Å_of_the_guest_xyz": "Se -0.62 -0.23 -2.28; Se -2.04 -1.05 0.90; Se 1.57 -2.00 0.08; Se 2.03 1.57 0.46; Se -0.79 -0.09 2.65; Se -1.40 2.56 0.04; Ge 0.48 -2.52 -2.17"}}}}, "charges_with_no_value": {"0": "In r²SCAN much of the spin lies in the film, away from the guest, in most or all of the cells.", "+4": "In r²SCAN a hole lies in the film, or in a new bond between its anions, in most or all of the cells."}, "doubts": ["Some of these results are doubtful; see the notes after them."], "notes_on_the_results": {"doubts": ["The search found the cell lower at mid-gap at charge 0, which has no value.", "At charge +1 in cell 1, the guest binds to or undoes a flaw of the cell's own (Ge with 2 bonds, Se with 3 bonds), which may hold some of the charge, and may be rarer in a real film.", "At charge +1 in cell 3, the guest binds to or undoes a flaw of the cell's own (Se with 1 bonds), which may hold some of the charge, and may be rarer in a real film.", "At charge +1, the cells' sites rank quite differently in PBEsol than in r²SCAN, so the mean there is probably too high, and its levels unsure.", "At charge +2 in cell 1, the guest binds to or undoes a flaw of the cell's own (Ge with 2 bonds, Ge with 3 bonds), which may hold some of the charge, and may be rarer in a real film.", "At charge +2 in cell 1, the film ends 0.15 eV lower in r²SCAN once the guest is taken out again, and that gain isn't counted.", "At charge +2 in cell 2, in r²SCAN, r²SCAN+rVV10, PBEsol, HSE06 and DD-PBE0, a hole lies in the film, or in a new bond between its anions.", "At charge +2 in cell 3, the guest binds to or undoes a flaw of the cell's own (Se with 1 bonds, Se with 3 bonds), which may hold some of the charge, and may be rarer in a real film.", "At charge +3 in cell 1, the guest binds to or undoes a flaw of the cell's own (Ge with 2 bonds, Ge with 3 bonds), which may hold some of the charge, and may be rarer in a real film.", "At charge +3 in cell 1, the film ends 0.15 eV lower in r²SCAN once the guest is taken out again, and that gain isn't counted.", "At charge +3 in cell 2, the guest binds to or undoes a flaw of the cell's own (Ge with 3 bonds), which may hold some of the charge, and may be rarer in a real film.", "At charge +3 in cell 3, the guest binds to or undoes a flaw of the cell's own (Se with 1 bonds, Se with 3 bonds), which may hold some of the charge, and may be rarer in a real film.", "At charge +5 in cell 1, the guest binds to or undoes a flaw of the cell's own (Ge with 2 bonds, Ge with 3 bonds), which may hold some of the charge, and may be rarer in a real film.", "At charge +5 in cell 2, the guest binds to or undoes a flaw of the cell's own (Ge with 3 bonds), which may hold some of the charge, and may be rarer in a real film.", "At charge +5 in cell 3, in r²SCAN, r²SCAN+rVV10 and PBEsol, a hole lies in the film, or in a new bond between its anions.", "At charge +5 in cell 3, the guest binds to or undoes a flaw of the cell's own (Se with 1 bonds, Se with 3 bonds), which may hold some of the charge, and may be rarer in a real film."]}, "run_times": ["the guest's starting places, by geometry alone, 3 runs: 8 to 10 s each on 4 vCPUs (AMD EPYC 9755).", "relaxations with a learned potential, and not DFT, 36 runs (103 atoms): 4 to 22 s each on one shared H100.", "relaxations at each charge, in r²SCAN at the searches' cutoff, in our DFT code, 3 runs (103 atoms): 299 to 393 s each on one H100.", "single points in r²SCAN, then r²SCAN+rVV10, then PBEsol, with the search for lower states, in our DFT code, 15 runs (102 to 103 atoms): 239 to 1,586 s each on 8 vCPUs (AMD EPYC, AMD EPYC 9755).", "single points in HSE06, then DD-PBE0, with the search for lower states, in our DFT code, 3 runs (102 atoms): 45 to 49 s each on one H200.", "relaxations at each charge, in r²SCAN at the searches' cutoff, in our DFT code, 2 runs (103 atoms): 1,398 to 1,941 s each on 4 vCPUs (AMD EPYC 9755).", "single points in HSE06, then DD-PBE0, with the search for lower states, in our DFT code, 12 runs (103 atoms): 47 to 66 s each on one H100.", "relaxations of the film with the guest taken out, in r²SCAN at the searches' cutoff, in our DFT code, 3 runs (102 atoms): 1,532 to 2,050 s each on 4 vCPUs (AMD EPYC 9755).", "single points in r²SCAN, with the search for lower states, in our DFT code, 3 runs (102 atoms): 785 to 869 s each on 8 vCPUs (AMD EPYC 9755).", "the free atom in r²SCAN, in our DFT code (1 atoms): 185 s on 8 vCPUs (Intel Xeon).", "the free atom in r²SCAN+rVV10, in our DFT code (1 atoms): 312 s on 8 vCPUs (Intel Xeon).", "the free atom in PBEsol, in our DFT code (1 atoms): 91 s on 8 vCPUs (AMD EPYC).", "the free atom in HSE06, in our DFT code (1 atoms): 146 s on 8 vCPUs (AMD EPYC).", "the free atom in DD-PBE0, in our DFT code (1 atoms): 232 s on 8 vCPUs (AMD EPYC 9755).", "the guest's own crystal, relaxed in r²SCAN, in our DFT code (1 atoms): 25 s on 8 vCPUs (Intel Xeon).", "the guest's own crystal, relaxed in r²SCAN+rVV10, in our DFT code (1 atoms): 25 s on 8 vCPUs (Intel Xeon).", "the guest's own crystal, relaxed in PBEsol, in our DFT code (1 atoms): 19 s on 8 vCPUs (AMD EPYC)."]}